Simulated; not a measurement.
{"material": "amorphous SiO₂/largely crystalline HfO₂ with an oxide layer of 75% Ag and 25% Ti", "family": "dipole layers between amorphous silica and largely crystalline hafnia", "design": {"dopant": "Ag", "codopant": "Ti", "share": 25}, "added_cations_1e14_per_cm2": {"Ag": 5.44, "Ti": 1.81}, "method": "Learned potentials made this structure. NEP89 quenched the two films, and PET-MAD relaxed them, and then, with every mass set to 25 u, melted the middle of the stack at 5000 K, held it at 3200 K for 4.5 ps, cooled it to 1400 K in 9 ps and then to 100 K, and relaxed it. r²SCAN at 500 eV (PAW, Γ point, dipole correction) then relaxed it for up to 12 steps, towards 0.12 eV/Å. Atoms tagged 0 stayed where the potentials put them, and those tagged 2 moved as one body. The undoped stacks' and crystalline oxides' values were calculated beforehand in the DFT code, with the same PAW files. A threshold shift is the vacuum step of a blank, which is the same stack with a layer of HfO₂, less this stack's.", "check_against_measurements": "This method missed its check: for six elements, differences between mean shifts were 0.32 V off, where 0.25 was allowed and predicting no change gives 0.44. That supports a large change's direction, and not its size. The other quantities are unchecked. No measured shift was compared for Ag. Measured with Ti alone, in other stacks: about +0.25 V for 1 nm of its oxide (Maeng et al., Applied Physics Letters 96, 082905, 2010).", "limits": "There is no silicon channel, gate metal or fixed charge, and the layer was put at the interface by hand. The potentials have no explicit long-range electrostatics. PET-MAD's energies favour large dipoles more than r²SCAN's do, so it probably exaggerates differences between layers. The slab's free faces can set its gap. The melt's height is fixed by an assumed volume for each oxide, which the added thickness mostly repeats.", "note": "This is one small glass. Its step scatters from glass to glass by 0.6 to 1.2 V, depending on the layer, so only the mean of many is a prediction. A state's shares are as the DFT code divides it among the atoms, and another division would give other shares.", "zero_of_the_shifts": "The blank only adds HfO₂ to HfO₂, which should shift nothing, yet its vacuum step lies 0.26 ± 0.05 V from that of the stack with no layer, for an unknown cause. So the zero of these shifts is unsure by about that much, and those from the blank were mostly more negative than the measured ones.", "threshold_shift_of_all_cells_V": {"mean": -0.882, "standard_error": 0.079, "cells": 122, "mean_from_the_stack_with_no_layer": -0.603}, "r2SCAN": {"vacuum_step_hafnia_less_silica_eV": 1.216, "slab_gap_eV": 2.074, "highest_filled_state_shares": {"O": 0.48, "Si": 0.0, "Hf": 0.02, "Ag": 0.49, "Ti": 0.0}, "lowest_empty_state_shares": {"O": 0.54, "Si": 0.14, "Hf": 0.0, "Ag": 0.31, "Ti": 0.01}, "threshold_shift_V": -2.736, "largest_force_left_eV_per_angstrom": 0.119, "dopants": {"Ag": {"effective_coordination_number": 3.55, "oxygen_bond_angstrom": 2.338, "share_of_its_oxygens_on_Si": 0.5, "share_of_its_oxygens_on_Hf": 0.45}, "Ti": {"effective_coordination_number": 3.71, "oxygen_bond_angstrom": 1.805, "share_of_its_oxygens_on_Si": 0.5, "share_of_its_oxygens_on_Hf": 0.38}}, "Si_O_Si_bridges": 45, "oxygens_on_one_Si": 6, "O_O_bonds": 0}, "structure_from_the_learned_potentials": {"cell_angstrom": [10.5, 10.5, 29.0], "elements": "O Si O Si O O O Si O O Si Si O O Si Si O Si O Si O O O O O O Si O O Si Si O Si O O O O O O O O O Si O Si Si Si Si O O O O O O O O Si Si O O O O Si Si O O Si O O O O Si O O Hf O Hf O O O O O O O Hf Hf O Hf O O O O O O O O O O O Hf O Hf O O O Hf Hf O Hf O Hf O O O O Hf O O O O O Hf Hf Hf O Hf O Hf O O O O O Hf Hf O Hf Hf Hf O Hf O Hf O O Ag Ag Ti Ti O Ag O O O O O Ag Ag Ag", "tags": "100110101110011100010110001110011100100000011001011110001000101100111110121121111111111222122111222222212111222122212121222111112221211222211122111111111111111", "positions_angstrom": [[5.807, 1.242, 12.676], [8.084, 5.656, 6.753], [2.458, 1.23, 7.949], [2.18, 0.799, 11.856], [3.968, 6.006, 10.046], [4.621, 7.228, 5.658], [2.402, 3.148, 9.979], [8.967, 0.831, 7.337], [3.933, 6.99, 12.426], [5.481, 8.114, 10.526], [2.778, 3.455, 11.514], [7.81, 8.662, 6.954], [7.625, 8.585, 8.588], [8.525, 7.277, 10.71], [3.01, 6.286, 11.337], [6.526, 9.083, 9.715], [8.011, 5.58, 8.381], [2.859, 3.557, 5.92], [8.404, 7.239, 6.426], [6.982, 5.587, 13.302], [5.014, 1.647, 7.396], [8.674, 5.35, 13.339], [9.069, 2.785, 12.379], [6.356, 9.006, 6.322], [0.539, 3.223, 8.118], [4.599, 8.04, 8.121], [5.039, 1.824, 11.391], [9.139, 4.764, 10.631], [6.51, 7.091, 12.796], [5.016, 5.669, 6.072], [3.93, 6.607, 8.548], [7.389, 9.636, 10.959], [1.215, 7.379, 9.354], [2.362, 4.939, 11.939], [9.648, 1.973, 6.389], [4.716, 5.544, 7.65], [1.26, 0.702, 10.505], [10.43, 6.488, 9.105], [6.643, 5.344, 5.988], [5.637, 10.237, 8.911], [2.336, 6.854, 8.305], [2.965, 3.714, 7.531], [6.07, 1.26, 8.543], [4.368, 3.263, 11.711], [5.257, 7.883, 12.16], [10.417, 3.417, 6.599], [4.815, 8.59, 6.592], [8.642, 8.72, 11.518], [9.85, 0.458, 8.632], [9.89, 9.576, 11.009], [6.534, 10.053, 14.636], [2.014, 2.34, 12.41], [1.794, 7.238, 10.864], [3.967, 4.629, 5.325], [7.546, 1.38, 7.895], [0.984, 8.976, 9.197], [5.32, 0.073, 13.738], [3.644, 0.997, 6.807], [3.87, 9.921, 6.377], [9.304, 4.615, 6.368], [3.721, 0.798, 11.19], [1.226, 3.705, 5.616], [8.959, 6.052, 9.687], [8.532, 4.213, 12.047], [8.76, 9.914, 6.549], [3.258, 1.998, 5.56], [0.168, 10.239, 9.81], [4.909, 9.29, 12.818], [5.872, 1.986, 9.99], [6.894, 4.524, 12.039], [1.893, 10.244, 13.008], [2.073, 2.758, 8.484], [1.406, 2.572, 19.985], [3.222, 9.128, 21.853], [8.465, 3.78, 18.397], [6.882, 7.584, 17.948], [1.47, 8.014, 22.139], [3.606, 10.198, 18.352], [2.866, 2.545, 17.84], [3.055, 7.628, 18.081], [7.292, 2.244, 17.809], [8.49, 7.758, 19.977], [4.995, 2.053, 19.94], [4.917, 5.36, 19.474], [3.135, 1.38, 19.433], [3.249, 6.388, 19.626], [6.463, 10.054, 18.35], [10.221, 0.101, 23.241], [8.469, 4.198, 23.668], [4.968, 4.198, 23.675], [1.895, 9.396, 16.199], [8.472, 1.392, 23.616], [1.472, 9.452, 23.665], [5.004, 7.89, 19.926], [10.012, 5.041, 17.904], [1.424, 7.749, 20.038], [10.22, 9.128, 21.852], [8.469, 9.45, 23.667], [4.97, 6.641, 23.618], [3.222, 5.348, 23.244], [10.217, 1.351, 21.657], [3.222, 0.097, 23.244], [1.467, 6.642, 23.61], [8.503, 2.547, 20.049], [1.466, 1.394, 23.614], [10.281, 1.144, 19.55], [10.21, 6.409, 19.478], [1.523, 0.033, 19.732], [6.72, 0.099, 23.244], [3.223, 3.878, 21.853], [8.468, 2.763, 22.142], [10.283, 10.279, 18.026], [6.716, 3.879, 21.854], [3.222, 1.351, 21.662], [4.971, 9.449, 23.671], [1.265, 3.79, 17.939], [6.715, 6.602, 21.662], [10.257, 7.812, 18.062], [6.718, 9.13, 21.852], [1.653, 4.568, 16.102], [10.22, 6.6, 21.657], [8.469, 8.014, 22.141], [6.719, 5.347, 23.246], [1.488, 9.08, 18.278], [4.868, 7.488, 16.326], [8.535, 9.088, 18.327], [8.523, 0.026, 19.76], [4.936, 8.718, 18.055], [1.473, 4.2, 23.667], [3.221, 6.601, 21.66], [4.974, 1.392, 23.62], [6.962, 5.02, 17.736], [8.471, 6.639, 23.611], [6.411, 6.264, 16.282], [6.716, 6.28, 19.548], [10.221, 3.876, 21.852], [4.97, 8.011, 22.143], [1.472, 2.762, 22.14], [10.221, 5.348, 23.241], [10.166, 2.508, 17.96], [6.825, 1.243, 19.418], [7.804, 7.178, 15.273], [4.969, 2.761, 22.144], [6.719, 1.353, 21.66], [1.197, 1.464, 15.245], [10.341, 2.276, 13.888], [3.31, 9.693, 9.499], [2.204, 0.054, 14.9], [7.95, 8.89, 14.76], [1.627, 5.247, 19.304], [9.471, 1.113, 16.196], [8.627, 9.52, 16.247], [8.422, 5.217, 19.879], [8.778, 8.727, 13.101], [4.051, 0.571, 14.623], [6.164, 5.152, 14.601], [3.242, 2.834, 15.58], [10.36, 5.021, 14.917], [3.064, 6.184, 16.112]]}, "structure_after_r2SCAN": {"cell_angstrom": [10.5, 10.5, 29.0], "elements": "O Si O Si O O O Si O O Si Si O O Si Si O Si O Si O O O O O O Si O O Si Si O Si O O O O O O O O O Si O Si Si Si Si O O O O O O O O Si Si O O O O Si Si O O Si O O O O Si O O Hf O Hf O O O O O O O Hf Hf O Hf O O O O O O O O O O O Hf O Hf O O O Hf Hf O Hf O Hf O O O O Hf O O O O O Hf Hf Hf O Hf O Hf O O O O O Hf Hf O Hf Hf Hf O Hf O Hf O O Ag Ag Ti Ti O Ag O O O O O Ag Ag Ag", "tags": "100110101110011100010110001110011100100000011001011110001000101100111110121121111111111222122111222222212111222122212121222111112221211222211122111111111111111", "positions_angstrom": [[5.903, 1.257, 12.592], [8.084, 5.656, 6.753], [2.458, 1.23, 7.949], [2.213, 0.828, 11.82], [3.977, 6.019, 10.047], [4.621, 7.228, 5.658], [2.427, 3.19, 9.959], [8.967, 0.831, 7.337], [3.943, 7.042, 12.421], [5.479, 8.129, 10.512], [2.798, 3.48, 11.506], [7.81, 8.662, 6.954], [7.625, 8.585, 8.588], [8.539, 7.286, 10.675], [3.028, 6.312, 11.348], [6.532, 9.092, 9.717], [8.011, 5.58, 8.381], [2.859, 3.557, 5.92], [8.404, 7.239, 6.426], [7.038, 5.541, 13.27], [5.014, 1.647, 7.396], [8.726, 5.332, 13.303], [9.218, 2.775, 12.379], [6.356, 9.006, 6.322], [0.539, 3.223, 8.118], [4.599, 8.04, 8.121], [5.075, 1.865, 11.371], [9.165, 4.746, 10.615], [6.548, 7.013, 12.683], [5.016, 5.669, 6.072], [3.93, 6.607, 8.548], [7.41, 9.643, 10.942], [1.213, 7.382, 9.356], [2.381, 4.962, 11.937], [9.648, 1.973, 6.389], [4.716, 5.544, 7.65], [1.296, 0.725, 10.455], [10.43, 6.488, 9.105], [6.643, 5.344, 5.988], [5.637, 10.237, 8.911], [2.336, 6.854, 8.305], [2.965, 3.714, 7.531], [6.07, 1.26, 8.543], [4.387, 3.292, 11.702], [5.306, 7.878, 12.159], [10.417, 3.417, 6.599], [4.815, 8.59, 6.592], [8.664, 8.722, 11.491], [9.85, 0.458, 8.632], [9.9, 9.602, 10.991], [6.67, 10.186, 14.62], [2.023, 2.36, 12.369], [1.808, 7.252, 10.856], [3.967, 4.629, 5.325], [7.546, 1.38, 7.895], [0.984, 8.976, 9.197], [5.439, 0.121, 13.708], [3.644, 0.997, 6.807], [3.87, 9.921, 6.377], [9.304, 4.615, 6.368], [3.756, 0.84, 11.154], [1.226, 3.705, 5.616], [8.966, 6.038, 9.695], [8.607, 4.174, 12.053], [8.76, 9.914, 6.549], [3.258, 1.998, 5.56], [0.19, 10.254, 9.805], [5.056, 9.293, 12.827], [5.882, 2.028, 9.953], [6.962, 4.428, 12.04], [1.943, 10.244, 12.928], [2.073, 2.758, 8.484], [1.647, 2.739, 19.798], [3.457, 9.292, 21.681], [8.722, 3.944, 18.231], [7.064, 7.706, 17.779], [1.705, 8.178, 21.966], [3.848, 10.38, 18.161], [3.127, 2.715, 17.666], [3.287, 7.797, 17.928], [7.577, 2.361, 17.604], [8.702, 7.907, 19.807], [5.244, 2.214, 19.755], [5.139, 5.546, 19.217], [3.38, 1.545, 19.255], [3.477, 6.56, 19.462], [6.715, 10.204, 18.191], [10.456, 0.264, 23.069], [8.704, 4.362, 23.495], [5.203, 4.362, 23.503], [2.052, 9.406, 16.057], [8.707, 1.556, 23.444], [1.707, 9.616, 23.493], [5.226, 8.057, 19.77], [10.251, 5.198, 17.7], [1.647, 7.913, 19.868], [10.454, 9.292, 21.68], [8.704, 9.614, 23.495], [5.205, 6.805, 23.446], [3.456, 5.512, 23.071], [10.452, 1.515, 21.485], [3.457, 0.261, 23.072], [1.702, 6.806, 23.438], [8.714, 2.707, 19.87], [1.701, 1.558, 23.442], [10.513, 1.294, 19.382], [10.457, 6.548, 19.315], [1.761, 0.204, 19.548], [6.955, 0.262, 23.072], [3.458, 4.042, 21.68], [8.703, 2.926, 21.969], [10.473, 10.416, 17.876], [6.951, 4.043, 21.682], [3.457, 1.515, 21.489], [5.206, 9.613, 23.499], [1.513, 3.919, 17.799], [6.95, 6.766, 21.49], [10.478, 7.945, 17.912], [6.953, 9.294, 21.679], [1.91, 4.689, 15.944], [10.455, 6.764, 21.485], [8.704, 8.177, 21.969], [6.954, 5.511, 23.073], [1.684, 9.219, 18.141], [5.061, 7.713, 16.133], [8.749, 9.232, 18.212], [8.748, 0.181, 19.628], [5.156, 8.89, 17.902], [1.708, 4.364, 23.495], [3.456, 6.765, 21.488], [5.208, 1.556, 23.448], [7.197, 5.136, 17.597], [8.706, 6.803, 23.439], [6.479, 6.341, 16.197], [6.952, 6.43, 19.398], [10.456, 4.04, 21.68], [5.205, 8.175, 21.97], [1.707, 2.926, 21.968], [10.456, 5.512, 23.068], [10.411, 2.66, 17.81], [7.066, 1.396, 19.261], [7.87, 7.176, 15.133], [5.204, 2.925, 21.972], [6.954, 1.517, 21.488], [1.344, 1.509, 15.235], [10.427, 2.314, 13.97], [3.338, 9.616, 9.623], [2.304, 0.114, 14.822], [8.031, 8.919, 14.723], [1.855, 5.416, 19.134], [9.108, 1.359, 16.181], [8.867, 9.548, 16.091], [8.679, 5.373, 19.709], [8.826, 8.702, 13.055], [4.145, 0.658, 14.506], [6.196, 5.147, 14.561], [3.495, 2.961, 15.403], [10.451, 5.108, 14.968], [3.26, 6.358, 15.953]]}, "run_times": ["melt and quench of 2 cells with the learned potential PET-MAD, 64 runs (159 atoms): 2,038 to 5,096 s each on 4 vCPUs (AMD EPYC, Intel Xeon).", "r²SCAN relaxation, 122 runs (159 atoms): 91 to 1,051 s each on 16 vCPUs (AMD EPYC, Intel Xeon).", "HSE06 single point, 4 runs (159 atoms): 439 to 852 s each on 16 vCPUs (AMD EPYC, Intel Xeon)."]}